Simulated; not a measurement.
{"formula": "NaInO2", "space_group": "R-3m", "property": "the gap in a hybrid made for molecules, with unscreened exchange at long range", "method": {"name": "a long-range corrected hybrid, starting from the crystal as relaxed in r²SCAN", "program": "dft", "settings": {"hybrid": "CAM-B3LYP"}, "run_in": "CAM-B3LYP", "as_run": ["The DFT code calculated the crystal as relaxed in r²SCAN, with no atom moved, in CAM-B3LYP, which has 19% exact exchange at short range and 65% at long range, with parameters fitted to molecules."], "in_general": "CAM-B3LYP (Yanai et al., 2004) and LC-ωPBE (Vydrov and Scuseria, 2006) lack a crystal's screening. Spin–orbit coupling and zero-point motion are left out. Allowing for those, in our tests CAM-B3LYP's gaps were 1 to 3 eV too wide in semiconductors and main-group oxides, and LC-ωPBE's 4 to 5, reaching 5 and 7 with partly filled d shells. CAM-B3LYP was within about 1 eV in alkali halides and alkaline-earth fluorides. The DFT code gives the levels and the moments. Our own scripts find the band edges, taking levels between the k-mesh's points from a like hybrid of shorter range."}, "notes": ["The DFT code calculated the crystal as relaxed in r²SCAN, with no atom moved, in CAM-B3LYP, which has 19% exact exchange at short range and 65% at long range, with parameters fitted to molecules."], "structure": {"cell": {"a": 3.241, "c": 16.317}, "sites": [["Na", "3a", 0, 0, 0], ["In", "3b", 0, 0, 0.5], ["O", "6c", 0, 0, 0.2381]], "relaxed_in": "r²SCAN", "starting_structure": "a calculated one from the Materials Project"}, "values": {"band_gap_by_CAM-B3LYP_in_eV": 6.58}, "notes_on_the_results": {"notes": ["Band gap (CAM-B3LYP): 6.58 eV, indirect, from the zone-boundary point k = (0, 0, 1.5) to Γ. The least direct gap is 6.67 eV, at Γ. r²SCAN's own gap is 2.69 eV, and its least direct gap is 2.77 eV. Here k is in the reciprocal axes of the conventional cell."]}, "run_times": {"this_calculation": ["CAM-B3LYP single point (4 atoms, 196 k-points): 13 s on 16 vCPUs (AMD EPYC).", "The DFT code, double-range-separated hybrid single point with band energies (4 atoms, 196 k-points, bands at 3 k-points): 28 s on 16 vCPUs (AMD EPYC).", "Together these used 11 vCPU-minutes."]}}